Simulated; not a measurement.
{"formula": "K2CrH2F8", "space_group": "P2_1/c", "property": "electric field gradients and quadrupole couplings", "method": {"name": "r²SCAN+U (U = 1 eV on Cr)", "program": "dft", "known_error": "In our tests on 74 crystals, none a known magnet or with a U, 83 quadrupole couplings lay typically 10% from the measured ones, but small ones can be far off, and in four salts with nearly degenerate d orbitals Fe's Mössbauer splittings were mostly 1.6 to 3 times too large."}, "notes": ["The gradients are for atoms at rest. Vzz is the tensor's principal value of largest size. A coupling is the size of eQVzz/h, for the isotope's tabulated quadrupole moment Q (Stone, IAEA, INDC(NDS)-0833, 2021). A site's number counts its element's sites in the structure's order.", "The gradients are those of the magnetic state, whose order, uneven filling of the orbitals or slight distortion can give a site a gradient or an asymmetry that the structure's symmetry forbids. Where it makes a site's atoms differ, the largest is given. An NQR line leaves out the hyperfine field of that order, which would split it.", "Our tests had no ²H.", "The remaining notes are on the crystal's structure and ground state.", "In our tests on five chlorides and bromides, the gap in r²SCAN with a U was up to 1.5 eV too narrow. We have tested no fluoride, whose gap may be several eV too narrow.", "r²SCAN+U can choose the wrong magnetic order, or give one to a crystal that really has none."], "caution": "The crystal's structure or ground state is in some doubt; see the notes after the results.", "values": {"sites": {"K": {"Vzz_1e21_V_per_m2": -0.91, "asymmetry": 0.49, "Vzz_axis": "at 36° to its shortest bond (to F)", "isotope": "39K", "quadrupole_coupling_size_MHz": 1.33, "highest_NQR_line_MHz": 0.692}, "Cr": {"Vzz_1e21_V_per_m2": -7.56, "asymmetry": 0.09, "isotope": "53Cr", "quadrupole_coupling_size_MHz": 27.4, "highest_NQR_line_MHz": 13.7}, "H": {"Vzz_1e21_V_per_m2": 2.75, "asymmetry": 0.02, "isotope": "2H", "quadrupole_coupling_size_MHz": 0.19, "highest_NQR_line_MHz": 0.143}, "F1": {"Vzz_1e21_V_per_m2": 8.89, "asymmetry": 0.57}, "F2": {"Vzz_1e21_V_per_m2": 9.03, "asymmetry": 0.48}, "F3": {"Vzz_1e21_V_per_m2": 19.3, "asymmetry": 0.02}, "F4": {"Vzz_1e21_V_per_m2": 9.0, "asymmetry": 0.5}}}, "structure": {"cell": {"a": 5.223, "b": 7.996, "c": 8.448, "beta": 92.1}, "sites": [["K", "4e", 0.4249, 0.1864, 0.7094], ["Cr", "2a", 0, 0, 0], ["H", "4e", 0.1351, 0.6684, 0.0538], ["F", "4e", 0.0916, 0.2258, 0.9632], ["F", "4e", 0.1726, 0.005, 0.1888], ["F", "4e", 0.2973, 0.6087, 0.0623], ["F", "4e", 0.2848, 0.5675, 0.4059]], "relaxed_in": "r²SCAN+U (U = 1 eV on Cr)", "starting_structure": "a calculated one from the Materials Project"}, "ground_state": {"method": "r²SCAN+U", "program": "dft", "energy_above_hull_meV_per_atom": 0, "magnetic_order": "ferromagnetic", "kind_of_order_is_decided_in_this_method": false}, "notes_on_the_results": {"notes": ["The remaining notes are on the crystal's structure and ground state.", "The magnetic order is undecided, since the lowest states are too close to rank with confidence.", "The electrons with a U may settle in several states, and this is the lowest that a search found in this cell."]}, "run_times": {"this_property": ["r²SCAN+U single point with electric field gradients (26 atoms, 128 k-points, spin-polarised): 39 s on 16 vCPUs (AMD EPYC)."]}}